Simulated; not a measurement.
{"formula": "HfCoSi3", "space_group": "Cmmm", "property": "relaxed structure and formation energy", "method": {"name": "r²SCAN", "program": "dft", "known_error": "On alloys and other crystals with few anions or none in our tests, it missed measured formation enthalpies by 0.05 eV per atom and volumes by 1.5% on average. Its competing phases and elements may have used one too. Put on one zero, their energies agreed within 0.13 meV per atom in nine of ten, but about one magnetic run in fifty ended in another state."}, "notes": ["A learned potential took the relaxation's first steps, and DFT finished it. No distortion of lower symmetry was looked for, except any that an order of spins or orbitals brings, so the crystal may be unstable against one.", "The values with spin–orbit coupling rest on a further run, with no atom moved. All the others leave it out.", "The hull is built from a list of measured and predicted phases of these elements, in the same method. Most of those were relaxed by a learned potential and then loosely by DFT, which in a few left the potential's cell as it was.", "In our tests the cohesive energies of 22 transition metals missed by 0.4 eV per atom on average, and a compound carries its elements' errors in proportion.", "The states at the Fermi level are averaged over about 0.1 eV.", "A label such as Si1 counts that element's sites, in the structure's order.", "The formation energy is relative to hcp Hf, ferromagnetic fcc Co (lower in r²SCAN than its usual form) and diamond Si.", "Our list of phases has no other structure of this formula, so none was compared.", "r²SCAN puts the magnetic metals Cr, Fe and Co too low in energy beside many of their compounds, so one that has been made can seem unstable, most of all where that element is among its competing phases. In our tests, the formation energies of CoSb, Co₂P, Zr₂Co, HfCo₂, FeGe, FeSi and Cr₃Si lay about 0.1 to 0.2 eV per atom above measured ones, but those of Pt's alloys with Cr or Fe (CrPt₃, FePt, FePt₃ and Fe₃Pt) lay about as far below."], "values": {"formation_energy_eV_per_atom": -0.548, "energy_above_hull_meV_per_atom": 35, "cohesive_energy_eV_per_atom": 5.57, "band_gap_eV": 0.0, "states_at_fermi_level_per_eV_per_atom": 0.26, "unenhanced_sommerfeld_coefficient_mJ_per_K2_per_mol_of_atoms": 0.61, "density_g_per_cm3": 7.32, "volume_Å3_per_atom": 14.6, "magnetic_order": "none", "formation_energy_with_spin_orbit_eV_per_atom": -0.546, "band_gap_with_spin_orbit_eV": 0.0, "states_at_fermi_level_with_spin_orbit_per_eV_per_atom": 0.26, "dimensions_of_bonding": 3, "is_polar": false, "nearest_neighbours_Å": {"Co–Si": 2.13, "Hf–Si": 2.84}, "neighbours": {"Hf": "10 Si at 2.84 to 3.00 Å, 4 Co at 2.93 Å and 6 Hf (2 at 3.73, 2 at 3.75 and 2 at 3.82 Å)", "Co": "5 Si (1 at 2.13, 2 at 2.19 and 2 at 2.21 Å) and 4 Hf at 2.93 Å", "Si1": "2 Co at 2.19 Å, 1 Si at 2.36 Å and 2 Hf at 3.00 Å [4 more Si at 2.68 Å]", "Si2": "2 Co at 2.21 Å, 1 Si at 2.38 Å and 2 Hf at 2.97 Å [4 more Si at 2.68 Å]", "Si3": "1 Co at 2.13 Å, 2 Si at 2.32 Å and 6 Hf (4 at 2.84 and 2 at 2.94 Å)"}, "shortest_distances_of_other_pairs_Å": {"Co–Co": 3.75}, "lowest_mixture_of_other_formulas": [{"formula": "CoSi2", "space_group": "Fm-3m", "share_of_atoms": 0.6, "formation_energy_eV_per_atom": -0.401, "structure_is_from": "the Materials Project"}, {"formula": "HfSi", "space_group": "Pnma", "share_of_atoms": 0.4, "formation_energy_eV_per_atom": -0.857, "structure_is_from": "the Materials Project"}], "energy_above_that_mixture_meV_per_atom": 35}, "structure": {"cell": {"a": 3.818, "b": 20.381, "c": 3.752}, "sites": [["Hf", "4i", 0, 0.1713, 0], ["Co", "4j", 0, 0.3866, 0.5], ["Si", "4i", 0, 0.442, 0], ["Si", "4j", 0, 0.0584, 0.5], ["Si", "4j", 0, 0.2823, 0.5]], "relaxed_in": "r²SCAN", "before_relaxation": {"source": "a calculated one from the Alexandria database", "space_group": "Cmmm", "cell": {"a": 3.854, "b": 20.476, "c": 3.762}, "sites": [["Hf", "4i", 0, 0.1719, 0], ["Co", "4j", 0, 0.3866, 0.5], ["Si", "4i", 0, 0.4421, 0], ["Si", "4j", 0, 0.0583, 0.5], ["Si", "4j", 0, 0.2817, 0.5]]}}, "notes_on_the_results": {"notes": ["The relaxed crystal is itself among the listed phases, one from Alexandria.", "No lower state came from starting with parallel or opposed spins.", "Its electrons could fill whole bands, but these overlap the next by at least 1.30 eV."]}, "run_times": {"relaxation_and_ground_state": ["The learned potential PET-OMat, first guess at the structure, which DFT may not use (10 atoms): 9 s on 4 vCPUs (Intel Xeon).", "r²SCAN single point, 13 runs: from 8 s (10 atoms, 270 k-points, light settings) to 68 s (20 atoms, 135 k-points, spin-polarised, light settings) on 4 vCPUs, summing to 6.2 min.", "r²SCAN relaxation (10 atoms, 256 k-points, 5 steps): 13 s on 4 vCPUs (AMD EPYC 9R45).", "r²SCAN single point with band energies (10 atoms, 280 k-points, bands at 280 k-points): 25 s on 4 vCPUs (Intel Xeon 6975P-C).", "r²SCAN single point with density of states (10 atoms, 160 k-points, 1,280-point k-mesh for the density of states): 41 s on 4 vCPUs (Intel Xeon Platinum 8488C).", "r²SCAN+SOC single point with density of states (10 atoms, 160 k-points, 1,280-point k-mesh for the density of states): 22 s on 16 vCPUs (AMD EPYC).", "Together these used 36 vCPU-minutes."]}}